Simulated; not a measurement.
{"title": "Dissociative adsorption, on bare α-quartz SiO₂(0001), closed by siloxane bridges: H₂O dissociates at a bond to H", "sort": "dissociative adsorption", "process": "Steps of this sort occur in chemical vapour and atomic layer deposition. These molecules and this surface are one of many combinations that were calculated for comparison, and need not be a working process.", "equation": "H₂O → OH* + H*", "notation": "A star marks what is bound to the surface.", "surface": "bare α-quartz SiO₂(0001), closed by siloxane bridges", "molecules": ["H₂O, water"], "series": [{"series": "on several surfaces: H₂O dissociates at a bond to H", "what_changes": "the surface", "here": "bare α-quartz SiO₂(0001), closed by siloxane bridges"}, {"series": "on bare α-quartz SiO₂(0001), closed by siloxane bridges: HY dissociates at a bond to H", "what_changes": "the molecule HY", "here": "H₂O"}], "method": {"slab": "The slab was cut from the bulk crystal, with five planes of Si. Its lowest layers are held at the bulk's places, and their cut bonds are capped with OH. Its top was annealed with the learned potential PET-MAD-S 1.6, and r²SCAN+rVV10 then chose among several forms. The cell has r²SCAN+rVV10's own lattice constants. Its highest filled level lies at its back. For this record DFT relaxed all but the 56 held atoms of the slab's 126 (Si₃₅H₁₄O₇₇), in a periodic cell of 12.88 by 12.88 Å at 120° (1.44 nm²) that is 25 Å high. Any DFT that went into making the slab beforehand, as for its lattice constants, was done in our DFT code, another plane-wave PAW code.", "dft": "Plane-wave PAW DFT in VASP 6.6.1, with a cutoff of 500 eV, the Γ point alone, Gaussian smearing of 0.01 eV and a dipole correction. Each gas is one molecule in a box, at the same cutoff. The PAW datasets are VASP's H_GW, O_GW_new and Si, whose projectors are applied in real space on slabs. Structures were converged on r²SCAN+rVV10's own forces, to 0.03 eV/Å unless a doubt says otherwise, by our optimiser, in which a learned potential only chooses the next point. Each energy is then a single point from a fresh start, with its total moment held at a whole number. Where a closed shell on a slab had orbitals that polarise easily, or a narrow gap, a start with opposed moments was tried too, and a triplet if that won, if the gap was narrow or, in r²SCAN+rVV10, if one atom had filled and empty levels close together. A molecule with a small gap was tried at other total moments. Other methods began from r²SCAN+rVV10's moments, and on a slab kept an open shell's total. The lowest state is given, and that search can miss a lower one. The values in HSE06-D3(BJ), rev-vdW-DF2 and RPBE are such single points on r²SCAN+rVV10's structures, and not those methods' own minima or saddles. RPBE has no dispersion term, so can put a state that dispersion binds, as it does a large adsorbed molecule, far too high. Short launches in RPBE start each run, seed its spins, and print the charges of r²SCAN+rVV10's orbitals, which they then hold still. Their energies and forces, of which VASP can warn, aren't used.", "search": "Paths were searched with the potential PET-MAD (PET-MAD-S 1.6, learned from r²SCAN without spin), with D3(BJ) added. From 2 choices of reacting atoms it relaxed 192 poses with the bonds half made, tried to climb from 7 of them to saddles, and drove the bonds from 52 other starts, and found 58 paths, repeats included. A second learned potential made 68 further searches for saddles and relaxed 200 poses of the adsorbed gas. 6 of the lowest paths were then tried in DFT. The record gives one that runs downhill from the gas if there is one, and otherwise the lowest, preferring those without side reactions. Each saddle has a negative curvature in DFT, and was followed down on both sides. A lower path, or another reaction altogether, may exist. Any barrier between the gas and the path's start wasn't searched for in DFT.", "clusters": "A value “on a cluster” is the slab's in HSE06-D3(BJ), plus the named method's less HSE06-D3(BJ)'s on H8O5Si2, which is cut from each structure around the reacting atoms, with H on its 6 cut bonds. A gas is its own cluster. Those runs are PySCF's, all-electron and scalar-relativistic (X2C), with density fitting and no counterpoise correction. The functionals are in x2c-TZVPPall with added diffuse functions, and the VV10 and rVV10 terms are evaluated on densities that were converged without them. CCSD(T) is on restricted Hartree–Fock orbitals in x2c-TZVPPall, with a frozen core, and without the empty natural orbitals that MP2 and HSE06 hardly fill. MP2 adds those orbitals and the step to x2c-QZVPPall with diffuse functions, without extrapolating. Whatever the cluster leaves out, such as most of a molecule's binding by dispersion, stays the hybrid's. In six other cases, ωB97M-V's values on a cluster lay a mean 0.07 eV (6%) from its values on the whole slab in our DFT code, mostly binding more, and 0.19 eV (25%) for one adsorption.", "zero_point_terms": "They are harmonic, from the vibrations of 9 atoms at and around the reacting bonds, with all the others held. Each is for r²SCAN+rVV10's own states, and needn't suit a method whose value is between others. DFT's are from central differences of 0.03 Å, which soften the turning of an X–H, so that a free H₂'s or HF's reads up to about 200i cm⁻¹. "}, "known_errors": ["This sort of step missed our check against measurements. Against 2 measured activation energies of water's and methanol's sticking on Si(001), with zero-point terms added, r²SCAN+rVV10 was off by 0.45 eV on average (123% of their mean size), and too low in each. On the same structures the error was 0.27 eV (74%) in HSE06-D3(BJ), 0.33 eV (92%) in rev-vdW-DF2, 0.15 eV (40%) in RPBE. An apparent activation energy of sticking is only a rough measure of the saddle's energy from the gas. No precursor was checked. These checks, and any counts of repeated searches, are from calculations in our DFT code, another code. On our DFT code's structures for 81 cases, VASP's barriers and energies differed from that code's by a mean 0.016 eV in r²SCAN+rVV10 (1.4% of their mean size), by 0.009 eV or less in HSE06-D3(BJ) and RPBE (under 1%), and by 0.031 eV in rev-vdW-DF2 (3%). In the 38 quickest of 64 cases that were repeated whole, r²SCAN+rVV10's values differed by a median 0.013 eV (1%). But three of those searches ended with another path or site, and had values up to fourfold, or 1.5 eV, apart.", "In 97 random steps of this kind, searched with one potential, a second search with twice the tries found a path more than 0.1 eV lower, or one with no barrier, in 16, where barriers averaged 0.9 eV. Three slower ones hadn't ended, and neither search can find a mechanism that wasn't among its routes.", "In our DFT code, a finer k-mesh moved barriers and reaction energies by under 0.01 eV on average (under 1%), and by 0.17 eV at most.", "Energies are electronic ones, extrapolated to no smearing, with no zero-point, thermal or entropy terms and no spin–orbit coupling. They hold for this slab and coverage, and the slab's size wasn't varied for this case."], "doubts": ["This face is a dense and perfect network, which holds both Si atoms of an opened bridge close together. So a high energy here is probably mostly strain, and says little about an amorphous film's siloxane bridges.", "Some of these results are doubtful; see the notes after them."], "reacting_bonds": {"site_and_mechanism": "with the molecule's H brought to an O atom bonded to two Si, and its O to a Si atom bonded to four O, across the bond between those", "bonds_to_form": ["H128–O81", "O127–Si69"], "bonds_to_break": ["H128–O127", "O81–Si69"]}, "outcome": "One saddle was found on the path. After that the atoms had to be dragged into the product's bonding, and fell out of it when they were let go, so the path's end is no minimum. The path's end lies 0.12 eV above the saddle, so the whole step needs more than its barrier.", "values": [{"quantity": "barrier, for a part of the step", "definition": "The energy of the saddle less that of the adsorbed complex. The path itself starts 0.04 eV above the latter, and no barrier between those two was calculated.", "eV": {"r²SCAN+rVV10": 1.58, "CCSD(T) on a cluster": 1.77, "HSE06-D3(BJ)": 1.65, "rev-vdW-DF2": 1.52, "RPBE": 1.88, "ωB97M-V on a cluster": 1.66}, "agreement": "The slab's 3 methods with dispersion span 0.13 eV, or 8% of r²SCAN+rVV10's value.", "zero_point_term_to_add_eV": {"r²SCAN+rVV10": -0.01}}, {"quantity": "saddle's energy from the gas, for a part of the step", "definition": "The energy of the saddle less that of the reactants apart. It's negative where the saddle lies below the gas's level.", "eV": {"r²SCAN+rVV10": 1.38, "CCSD(T) on a cluster": 1.59, "HSE06-D3(BJ)": 1.47, "rev-vdW-DF2": 1.34, "RPBE": 1.9, "ωB97M-V on a cluster": 1.48}, "agreement": "The slab's 3 methods with dispersion agree on the sign, and span 0.13 eV, or 9% of r²SCAN+rVV10's value. RPBE, without dispersion, has the same sign as r²SCAN+rVV10.", "zero_point_term_to_add_eV": {"r²SCAN+rVV10": 0.02}}, {"quantity": "adsorption energy", "definition": "The energy of the adsorbed complex less that of the reactants apart. It's negative where the gas binds, before it reacts. Only places near the reacting sites were searched.", "eV": {"r²SCAN+rVV10": -0.21, "CCSD(T) on a cluster": -0.18, "HSE06-D3(BJ)": -0.18, "rev-vdW-DF2": -0.18, "RPBE": 0.02, "ωB97M-V on a cluster": -0.18}, "agreement": "The slab's 3 methods with dispersion agree on the sign, and span 0.03 eV, or 14% of r²SCAN+rVV10's value.", "zero_point_term_to_add_eV": {"r²SCAN+rVV10": 0.04}}, {"quantity": "reaction energy to the lowest product found", "definition": "The same equation's energy, to the lowest product of a separate search over sites and conformers, which was built by rule and relaxed by DFT. No path to that product was calculated. This case's series take this value. Its route or site, before it relaxed: with the molecule's O on a top Si that has turned outwards, and its H on the O that lay beneath that Si. In it O56 is bonded to H128 and Si49; Si91 is bonded to O127, O84, O126 and O76; O127 is bonded to H129 and Si91; H128 is bonded to O56.", "eV": {"r²SCAN+rVV10": -1.02, "HSE06-D3(BJ)": -0.92, "rev-vdW-DF2": -1.0, "RPBE": -0.79}, "agreement": "The slab's 3 methods with dispersion agree on the sign, and span 0.10 eV, or 10% of r²SCAN+rVV10's value. RPBE, without dispersion, has the same sign as r²SCAN+rVV10."}], "notes": ["Where two minima follow each other on the path, the saddle between them wasn't located. They can differ in conformation or in bonding.", "No rate is given, since the barrier or the vibrations that were calculated don't support one.", "HSE06-D3(BJ)'s exact exchange is on VASP's coarser grid (PRECFOCK = Fast). "], "states": {"about": "All of these are r²SCAN+rVV10's, unless a key names another method. An atom's number is its place in the cell, and a bonded neighbour is any atom within about 1.3 times the sum of the covalent radii, which at a saddle can be a mere contact. Energies count from the surface before the step, with any arriving gas far away. An imaginary wavenumber is from DFT's curvature along a direction that the optimiser's model gave, so its size is roughly a lower limit. Stiff vibrations are the harmonic ones above 1300 cm⁻¹, of the atoms around the reacting bonds alone. A slab's gap and edges are those of the whole thin slab at its k-points, surface states and underside included, so they aren't the material's own. Where a molecule has no bound empty level, its LUMO is a state of its box. The dipole is the whole cell's, and is positive where its positive end is on top. Bader's charges are from VASP's smooth valence density, in basins that critic2 found, and in tests lay up to 0.23 e from those of our DFT code (about 6% of Si's, and 10% of H's). ", "in_order": [{"state": "the surface before the step", "is": "a minimum", "lengths_Å": {"O81–Si69": 1.61}, "bonded_neighbours_Å": {"Si69": "O76 1.60, O125 1.61, O81 1.61, O60 1.62", "O81": "Si69 1.61, Si88 1.61"}, "bader_charges_e": {"Si69": 3.24, "O81": -1.61}, "gap_eV": {"r²SCAN+rVV10": 6.52, "HSE06-D3(BJ)": 7.71}, "band_edges_from_the_vacuum_eV": {"r²SCAN+rVV10": {"highest_filled": -8.78, "lowest_empty": -2.26}, "HSE06-D3(BJ)": {"highest_filled": -9.71, "lowest_empty": -2.0}}, "dipole_e_Å": -0.36}, {"state": "the arriving gas", "is": "a molecule of H₂O", "lengths_Å": {"H128–O127": 0.96}, "stiff_vibrations_per_cm": [1629, 3778, 3882], "bonded_neighbours_Å": {"O127": "H128 0.96, H129 0.96", "H128": "O127 0.96"}, "bader_charges_e": {"O127": -1.25, "H128": 0.62}, "homo_lumo_gap_eV": {"r²SCAN+rVV10": 7.19, "HSE06-D3(BJ)": 7.95}}, {"state": "the adsorbed complex", "is": "a minimum off the path, the lowest that was found with the gas whole, which may lie at another site", "energy_eV": -0.21, "lengths_Å": {"H128–O127": 0.96, "H128–O83": 2.35, "H128–O76": 2.53}, "stiff_vibrations_per_cm": [1626, 3757, 3860], "bonded_neighbours_Å": {"O76": "Si69 1.60, Si91 1.61", "O83": "Si64 1.61, Si90 1.62", "O127": "H129 0.96, H128 0.96", "H128": "O127 0.96"}, "bader_charges_e": {"O76": -1.62, "O83": -1.62, "O127": -1.25, "H128": 0.64, "sum over the atoms from the gas": 0.0}, "gap_eV": {"r²SCAN+rVV10": 5.14, "HSE06-D3(BJ)": 6.44}, "dipole_e_Å": -0.38}, {"state": "the path's start", "is": "a minimum", "energy_eV": -0.17, "lengths_Å": {"H128–O81": 2.49, "O127–Si69": 3.09, "H128–O127": 0.96, "O81–Si69": 1.61}}, {"state": "the saddle", "is": "a saddle", "energy_eV": 1.38, "lengths_Å": {"H128–O81": 1.05, "O127–Si69": 1.79, "H128–O127": 1.47, "O81–Si69": 1.78}, "angles_deg": {"O127–H128–O81": 119, "Si69–O81–H128": 88, "H128–O127–Si69": 77, "O81–Si69–O127": 76}, "imaginary_wavenumber_per_cm": 446, "stiff_vibrations_per_cm": [2514, 3850], "bonded_neighbours_Å": {"Si69": "O76 1.63, O125 1.64, O60 1.72, O81 1.78, O127 1.79", "O81": "H128 1.05, Si88 1.66, Si69 1.78", "O127": "H129 0.96, Si69 1.79", "H128": "O81 1.05"}, "bader_charges_e": {"Si69": 3.26, "O81": -1.56, "O127": -1.42, "H128": 0.7, "sum over the atoms from the gas": -0.06}, "gap_eV": {"r²SCAN+rVV10": 5.93, "HSE06-D3(BJ)": 7.12}, "dipole_e_Å": -0.08}, {"state": "intermediate 1", "is": "a minimum", "energy_eV": 1.31, "lengths_Å": {"H128–O81": 0.98, "O127–Si69": 1.71, "H128–O127": 1.86, "O81–Si69": 1.81}}, {"state": "the path's end", "is": "no minimum, but the point to which the atoms were dragged", "energy_eV": 1.49, "lengths_Å": {"H128–O81": 0.97, "O127–Si69": 1.66, "H128–O127": 2.21, "O81–Si69": 2.29}}]}, "structures": {"about": "Positions in Å of the reacting groups and the atoms that hold them, with the vacuum along +z. The slab is periodic in its plane, so two bonded atoms may be printed a cell apart. The minima and saddles are r²SCAN+rVV10's.", "the path's start": "O60 6.77 5.02 11.71; Si69 6.91 5.10 13.33; O76 7.96 6.25 13.67; O81 5.44 5.39 13.93; Si88 4.18 4.62 13.28; O125 7.43 3.67 13.85; O127 7.00 5.33 16.40; H128 6.06 5.49 16.34; H129 7.08 4.41 16.66", "the saddle": "O60 6.59 4.96 11.94; Si69 6.87 5.11 13.64; O76 8.02 6.25 13.49; O81 5.16 5.56 13.82; Si88 3.97 4.63 13.11; O125 7.37 3.56 13.84; O127 6.66 5.37 15.39; H128 5.31 5.56 14.86; H129 7.02 4.70 15.97"}, "notes_on_the_results": {"doubts": ["The path cuts one of the face's top bridges. The Si–O bond beneath a top Si was only tried as a product, with no path to it."]}, "run_times": ["search for the step's paths with the learned potential PET-MAD and D3(BJ) (129 atoms): 5,179 s on 16 vCPUs (AMD EPYC).", "first guesses at the step's saddles with the learned potential PET-MAD and D3(BJ) (129 atoms): 253 s on 16 vCPUs (Intel Xeon).", "searches for saddles and their ends with a learned potential, and not DFT, 2 runs (129 atoms): 5 to 150 s each on one shared H100.", "relaxations with a learned potential, and not DFT, 2 runs (129 atoms): 35 to 43 s each on one shared H100.", "checks of the proposed structures with the learned potential PET-MAD and D3(BJ), 2 runs (129 atoms): 30 to 32 s each on 8 vCPUs (AMD EPYC).", "search for the lowest product with the learned potential PET-MAD and D3(BJ) (129 atoms): 420 s on 16 vCPUs (AMD EPYC).", "single points of a molecule or a capped cluster in HSE06-D3(BJ), ωB97M-V, r²SCAN+rVV10, in a triple-zeta basis, in PySCF, 4 runs (3 to 15 atoms): 15 to 113 s each on 8 vCPUs (AMD EPYC, Intel Xeon).", "CCSD(T) of a molecule or a capped cluster in a triple-zeta basis, with MP2 in a quadruple-zeta one, in PySCF, 2 runs (3 to 12 atoms): 9 to 164 s each on 8 vCPUs (AMD EPYC, Intel Xeon).", "CCSD(T) of a molecule or a capped cluster in a triple-zeta basis, with MP2 in a quadruple-zeta one, in PySCF, 2 runs (15 atoms): 224 to 277 s each on 16 vCPUs (AMD EPYC)."]}